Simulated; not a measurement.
{"molecule": "CoCp(CO)(NMe3)", "what": "The cross section and rate for the ionisation of carbonyl(cyclopentadienyl)(trimethylamine)cobalt by electrons, with its polarisability, in the gas", "formula": "C9H14CoNO", "ligands": {"Cp": "cyclopentadienyl", "CO": "carbonyl", "NMe3": "trimethylamine"}, "about": "Each species is calculated as one molecule in vacuum, in its lowest form found. Molecules are chosen to fill series, and some have never been made.", "series": ["The ions of MCp(CO)(NMe3), in the gas", "The ions of CoCp(CO)L (L neutral), in the gas"], "method": {"structure": "The lowest form found of the neutral, a triplet, from starts that the learned potential OrbMol-v2 proposed. It was relaxed in ωB97X-D3(BJ), in PySCF.", "cross_section": "The binary-encounter-Bethe (BEB) model of Kim and Rudd (Phys. Rev. A 50, 3954), a formula with no fitted constant, on the binding and kinetic energies of Hartree–Fock orbitals from PySCF 2.15.1. Those are in def2-TZVP. The level with the largest share (65%) of the orbital that ωB97X-D3(BJ)'s ion lacks is moved to ωB97M-V's vertical ionisation energy, as is any that lies above that, and the others keep Hartree–Fock's energies, which are often too deep. The rates depend strongly on those levels, so they're rougher than the peak. It's the total over all the ions that a collision gives, but leaves out excitation followed by autoionisation. Orbitals of like energies are listed together. Atoms beyond Ne have that basis uncontracted, and SBKJC core potentials, after Huo and Kim (Chem. Phys. Lett. 319, 576). Ionisation from those cores is left out.", "on_G₀W₀'s_levels": "The same sum, on ωB97X-D3(BJ)'s orbitals in that basis, with their binding energies from PySCF's G₀W₀ (density-fitted, by analytic continuation), and with no level moved. Each estimates a band of the photoelectron spectrum, without spin–orbit coupling, though beyond about 20 eV a real band often breaks up into satellites. Levels that DFT puts deeper than 40 eV only keep DFT's energies, and are marked so. A level's make-up is Löwdin's, in the free atoms' orbitals. Each spin has levels of its own, which only roughly stand for the ion's multiplets.", "dipole_and_polarisability": "ωB97M-V without its VV10 term, in PySCF, with all electrons in x2c-TZVPPall and diffuse functions. The polarisability is the electronic part alone, from the dipole in small static fields."}, "checks_against_measurements": ["On 1 measured peak cross section of a transition metal's compound, BEB on Hartree–Fock's levels is off by 0.30 Å² (2.0%), but that is too few to judge. BEB on G₀W₀'s levels is off by 9.7%.", "The rates, and the cross sections away from the peak, aren't checked.", "On 23 measured first photoelectron bands of transition metals' compounds (mostly closed shells), G₀W₀ is off by a mean of 0.25 eV (2.6%) and at most 0.7 eV, which passes the limit of 5% that was set beforehand. Their deeper levels aren't checked.", "On 16 measured polarisabilities (of hydrides, halides, three metallocenes and OsO4), ωB97M-V is off by a mean of 0.31 Å³ (3.6%), which passes the limit of 6% that was set beforehand, as do its trends. It had no case like this one, so this counts as unchecked."], "doubts": ["Some of these results are doubtful; see the notes after them."], "vertical_ionisation_energy_eV": {"ωB97M-V": 6.13, "PBE0-D3(BJ)": 6.15, "r²SCAN-D4": 5.98, "B2GP-PLYP-D3(BJ)": 5.98}, "Hartree–Fock_orbitals_[binding_eV,kinetic_eV,electrons]": [[6.7, 62.8, 1], [7.8, 52.3, 1, "moved to the ionisation energy"], [8.4, 33.8, 1], [8.5, 38.8, 1], [8.7, 35.5, 1], [11.4, 53.5, 2], [13.1, 130.5, 1], [13.2, 92.5, 1], [13.6, 162.5, 1], [13.8, 73.1, 1], [13.9, 39.9, 2], [14.1, 51.9, 2], [14.2, 78.3, 2], [14.6, 37.7, 2], [14.6, 49.2, 4], [14.6, 54.4, 1], [14.7, 103.6, 1], [14.8, 31.9, 1], [14.8, 40.0, 1], [14.9, 75.8, 1], [15.3, 64.6, 1], [15.4, 104.6, 1], [15.5, 119.7, 1], [15.7, 37.1, 2], [15.7, 44.8, 1], [15.8, 79.0, 1], [15.9, 59.9, 2], [16.5, 181.7, 1], [17.0, 56.3, 1], [18.0, 31.8, 3], [18.0, 35.2, 1], [18.3, 118.1, 1], [18.6, 30.3, 1], [18.8, 41.6, 1], [19.0, 29.5, 1], [19.1, 35.6, 1], [19.8, 38.0, 3], [19.8, 49.0, 2], [21.0, 74.6, 1], [22.9, 38.6, 2], [25.8, 41.6, 4], [26.7, 36.8, 4], [31.6, 38.0, 2], [34.5, 46.4, 2], [38.9, 77.1, 2], [76.6, 114.2, 1], [79.3, 114.5, 2], [81.5, 115.2, 2], [84.1, 115.6, 1], [121.8, 60.3, 1], [125.2, 60.6, 1], [306.0, 435.9, 18], [424.6, 601.9, 2], [559.9, 794.4, 2]], "BEB_cross_section_Å²": {"8 eV": 0.416, "10 eV": 1.31, "12 eV": 2.29, "15 eV": 3.92, "20 eV": 8.43, "30 eV": 16.2, "50 eV": 23.6, "70 eV": 25.7, "100 eV": 25.7, "200 eV": 21.4, "500 eV": 13.2, "1000 eV": 8.13}, "its_peak": {"eV": 84, "Å²": 26.0}, "BEB_rate_coefficient_for_Maxwellian_electrons_m³_per_s": {"kT = 2 eV": {"with_the_methods'_highest_and_lowest_ionisation_energies": [1.6e-15]}, "kT = 3 eV": {"with_the_methods'_highest_and_lowest_ionisation_energies": [7.7e-15]}, "kT = 5 eV": {"with_the_methods'_highest_and_lowest_ionisation_energies": [3.7e-14]}}, "on_G₀W₀'s_levels": {"G₀W₀_levels_[binding_eV,kinetic_eV,electrons,make-up]": [[6.2, 101.9, 1, "61% C 2p, 23% Co 3d"], [6.7, 125.6, 1, "57% Co 3d, 32% C 2p"], [6.8, 157.3, 1, "74% Co 3d"], [7.2, 67.0, 1, "80% C 2p"], [7.4, 163.5, 1, "78% Co 3d"], [8.1, 67.2, 1, "72% C 2p, 24% Co 3d"], [8.1, 78.6, 1, "65% C 2p, 32% Co 3d"], [8.2, 180.0, 1, "80% Co 3d"], [8.6, 180.2, 1, "82% Co 3d"], [8.8, 138.6, 1, "57% Co 3d"], [9.1, 133.8, 1, "55% Co 3d, 22% C 2p"], [9.8, 166.1, 1, "73% Co 3d, 21% C 2p"], [10.3, 50.0, 1, "56% N 2p, 21% H 1s"], [10.7, 110.4, 1, "43% Co 3d, 21% N 2p"], [12.4, 37.1, 5, "77% C 2p"], [13.0, 36.3, 3, "69% C 2p, 24% H 1s"], [13.0, 43.3, 2, "64% C 2p, 20% H 1s"], [13.3, 36.6, 2, "60% C 2p, 22% H 1s"], [13.5, 35.9, 2, "52% C 2p, 29% H 1s"], [13.9, 30.4, 2, "57% C 2p, 40% H 1s"], [14.6, 49.9, 1, "35% C 2p, 26% O 2p"], [14.7, 29.6, 4, "58% C 2p, 34% H 1s"], [14.8, 64.5, 1, "32% O 2p, 30% C 2p"], [15.0, 55.0, 4, "60% O 2p, 31% C 2p"], [16.7, 31.2, 6, "50% C 2p, 23% H 1s"], [17.0, 27.8, 2, "54% C 2p, 26% H 1s"], [17.3, 36.5, 4, "48% C 2p, 24% C 2s"], [18.2, 66.5, 2, "46% O 2p, 23% C 2s"], [20.4, 39.3, 2, "36% H 1s, 23% C 2s"], [21.7, 42.1, 4, "55% C 2s, 30% C 2p"], [23.5, 37.9, 4, "47% C 2s, 30% H 1s"], [26.2, 38.6, 2, "64% C 2s, 25% C 2p"], [29.3, 47.1, 2, "43% N 2s, 26% C 2s"], [33.9, 78.4, 2, "58% O 2s"], [65.8, 113.5, 3, "99% Co 3p", "DFT's"], [68.9, 114.8, 3, "99% Co 3p", "DFT's"], [103.9, 59.8, 1, "98% Co 3s", "DFT's"], [106.8, 60.3, 1, "98% Co 3s", "DFT's"], [279.9, 435.5, 18, "99% C 1s", "DFT's"], [393.4, 601.4, 2, "100% N 1s", "DFT's"], [524.5, 793.7, 2, "100% O 1s", "DFT's"]], "BEB_cross_section_Å²": {"8 eV": 0.368, "10 eV": 1.36, "12 eV": 2.52, "15 eV": 5.13, "20 eV": 11.3, "30 eV": 20.8, "50 eV": 29.1, "70 eV": 31.3, "100 eV": 31.1, "200 eV": 25.7, "500 eV": 15.7, "1000 eV": 9.73}, "its_peak": {"eV": 81, "Å²": 31.5}, "BEB_rate_coefficient_for_Maxwellian_electrons_m³_per_s": {"kT = 2 eV": 1.6e-15, "kT = 3 eV": 8.9e-15, "kT = 5 eV": 4.6e-14, "kT = 10 eV": 2.2e-13}, "agreement": "Its first level, at 6.24 eV, is 2% above ωB97M-V's vertical ionisation energy without its spin–orbit shift. Its peak is 21% above that on Hartree–Fock's levels, and its rate at kT = 3 eV is 19% above theirs."}, "in_ωB97M-V": {"dipole_moment_D": 4.52, "mean_polarisability_Å³": 21.3}, "atoms_in_ωB97X-D3(BJ)_Å": "Co 0.000 0.000 0.000; C 0.593 -1.629 1.374; C 0.264 -2.218 0.122; C -1.114 -1.972 -0.137; C -1.642 -1.246 0.967; C -0.587 -1.010 1.889; H 1.561 -1.675 1.874; H 0.941 -2.781 -0.523; H -1.673 -2.307 -1.011; H -2.670 -0.896 1.070; H -0.676 -0.493 2.845; C -1.112 1.237 -0.728; O -1.961 1.891 -1.137; C 3.080 -0.132 -0.296; N 1.957 0.606 -0.881; C 2.141 2.045 -0.666; C 1.855 0.313 -2.315; H 3.130 0.065 0.783; H 4.041 0.164 -0.761; H 2.930 -1.210 -0.442; H 2.162 2.257 0.413; H 3.086 2.404 -1.117; H 1.303 2.597 -1.112; H 2.784 0.592 -2.851; H 1.013 0.871 -2.746; H 1.666 -0.760 -2.456", "notes_on_the_results": {"doubts": ["Hartree–Fock's electronic state is only partly like DFT's, so the sum on its levels is rougher than usual.", "The methods disagree on the spin of CoCp(CO)(NMe3): the singlet is lower in r²SCAN-D4 and B2GP-PLYP-D3(BJ), by up to 1.24 eV. The relaxed CoCp(CO)(NMe3) is taken as the triplet in every method.", "In the reference determinant of B2GP-PLYP-D3(BJ), CoCp(CO)(NMe3) is a mixture of spins (⟨S²⟩ is 2.52, against 2.00 for a pure triplet), which makes B2GP-PLYP-D3(BJ) less sure.", "In the reference determinant of B2GP-PLYP-D3(BJ), CoCp(CO)(NMe3)⁺ at the neutral's structure is a mixture of spins (⟨S²⟩ is 1.30, against 0.75 for a pure doublet), which makes B2GP-PLYP-D3(BJ) less sure."]}, "run_times": ["ωB97X-D3(BJ) relaxations of a neutral species, with its vibrations, and its single points in four functionals and with spin–orbit coupling, and its ions at that structure, its Hartree–Fock orbitals and its dipole in small fields, in PySCF (26 atoms): 3,662 s on 16 vCPUs (Intel Xeon).", "ωB97X-D3(BJ) single points of a neutral and its cation, with the neutral's Hartree–Fock orbitals and G0W0 levels, in PySCF (26 atoms): 1,183 s on 16 vCPUs (AMD EPYC)."]}